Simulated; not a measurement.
{"step": "cyclo[CCCH2CH2CH(O)CH]* → CCH2CH2CH(O)CHC*", "face": "Ru(0001)", "about": "Part of a network of reactions for the thermal atomic layer deposition of Ru on itself. The slab was cut from the crystal at rev-vdW-DF2's lattice (a = 2.711, c = 4.276 Å), and is 6.4 Å thick, with its lowest 50% of atoms held. In rev-vdW-DF2's tests of this slab with Cl, CO and an adatom, a finer k-mesh than the energies' moved an energy of adsorption by up to 0.01 eV (0.5%), a wider cell (where the site was the same) by 0.01 eV (0.6%), and more held layers by 0.07 eV (3.3%), where the percentages are of those energies' mean size.", "method": "Plane-wave PAW DFT in our DFT code. rev-vdW-DF2 made the structures and vibrations, from starts that learned potentials proposed, and r²SCAN+rVV10, optB88-vdW and RPBE are single points on those structures. optB88-vdW is close kin to rev-vdW-DF2, so their agreement shows little, and RPBE has no dispersion, so it binds large fragments too weakly. A star marks what is adsorbed. Each fragment is alone in its cell on a clean face, where a film that grows is crowded and rough. Energies are electronic, with no zero-point energy unless they say so. The slab is Ru64, with its lowest 32 atoms held, in a cell of 1.02 nm² by 25 Å, with a dipole correction. Its k-mesh is 2×2 shifted for structures and 3×3 shifted for energies, which are extrapolated from a Gaussian smearing of 0.2 eV. Each energy had a search for lower electronic states. rev-vdW-DF2's also tested for a magnet, and the other methods have spin only where it found one. Wavenumbers are with the slab held still, so by the reduced mass the stretch of a bond to one of its atoms is too low, by up to about half where that atom is much the lighter. Reactants and products are each at their lowest found, and apart, from runs that aren't among those timed here. Atoms count as bonded within 1.22 times the sum of their covalent radii plus 0.1 Å, and hollows of different stacking aren't told apart.", "search": "The learned potential PET-MAD began 18 scans and 40 guesses with the bonds half made, and refined the lowest, which it also tried at 24 other places. Another learned potential climbed from 32 copies of the lowest tops. DFT tried 2 of the lowest paths, and a lower one may exist. Moves between sites and conformers are taken to be faster than the step. One calculator jumped between all these structures, which is the likely cause of any warning on its trajectory's energy.", "known_errors": ["Against 15 barriers of small molecules on Ru, Rh, Ir and NiAl, derived from measurements (three are those of functionals that match molecular beams, one of them RPBE), the mean absolute error was 0.41 eV (46% of the mean size) in rev-vdW-DF2, 0.50 (55%) in r²SCAN+rVV10, 0.35 (39%) in optB88-vdW and 0.16 (18%) in RPBE. On average rev-vdW-DF2 put the 7 from the gas 0.56 eV (77%) too low, the 5 splittings on the surface 0.29 eV (31%) too low and the 3 recombinations 0.28 eV (22%) too high. In rev-vdW-DF2, 29 differences between them of over 0.2 eV (0.87 on average) were 58% off, and 86% had the right sign. So rev-vdW-DF2 missed our pass mark (0.2 eV and 25%, with differences under 50% off and 85% right in sign). RPBE met it. Trends between faces are barely tested. No measured case had a halogen, a precursor or a large ligand, or was on Mo or a silicide.", "A random 162 steps were searched again on PET-MAD alone, about three times as hard and from another seed. In rev-vdW-DF2 its top was over 0.1 eV lower (about 14% of a typical barrier) in 24, and that much higher in 11. Only 10 of the lower ones were converged saddles that lead to the products, and those were at most 0.5 eV lower.", "As a test of the program alone, VASP made r²SCAN+rVV10 single points on the same structures for 1099 steps of smaller fragments without spin. Its barriers differed from our DFT code's by a mean 0.004 eV (0.6% of their mean size), and by at most 0.03."], "outcome": "The top is a saddle that was converged on DFT's forces, with a negative curvature along its mode. DFT relaxations from its two sides gave the structures before and after it. Those could stop at 0.05 eV/Å, so either may be a shelf and no true minimum.", "top_above_the_reactants_eV": {"rev-vdW-DF2": 0.36, "r²SCAN+rVV10": 0.35, "optB88-vdW": 0.36, "RPBE": 0.36, "range": "0.01 eV, 3% of their mean size (0.01 eV without RPBE)"}, "reaction_energy_eV": {"rev-vdW-DF2": -0.93, "r²SCAN+rVV10": -1.04, "optB88-vdW": -0.94, "RPBE": -0.84, "range": "0.20 eV, 21% of their mean size (0.11 eV without RPBE)", "signs": "agree"}, "rates": {"about": "By transition-state theory, at kT/h over the highest in free energy of the top and the two sides, with no tunnelling, diffusion or count of equivalent paths. Where two fragments meet, a constant is per site, and is to be multiplied by both coverages. The adsorbate's atoms vibrate harmonically on a rigid slab, with imaginary modes and those under 50 cm⁻¹ raised to that, which understates the entropy of what is loosely bound.", "°C": [200, 300, 400], "forward": {"rev-vdW-DF2_zero_point_change_to_the_top_eV": -0.04, "rev-vdW-DF2_prefactor_over_the_top_at_300_°C_per_s": "4.5e+12", "log10_rate_constant_per_s": {"rev-vdW-DF2": [9.2, 9.8, 10.3], "r²SCAN+rVV10": [9.3, 9.9, 10.4], "optB88-vdW": [9.1, 9.8, 10.2], "RPBE": [9.2, 9.8, 10.3], "range": [0.2, 0.1, 0.2], "range_without_RPBE": [0.2, 0.1, 0.2]}}, "backward": {"rev-vdW-DF2_zero_point_change_to_the_top_eV": -0.02, "rev-vdW-DF2_prefactor_over_the_top_at_300_°C_per_s": "1.4e+13", "log10_rate_constant_per_s": {"rev-vdW-DF2": [-0.4, 2.0, 3.7], "r²SCAN+rVV10": [-1.5, 1.1, 2.9], "optB88-vdW": [-0.6, 1.9, 3.6], "RPBE": [0.6, 2.8, 4.4], "range": [2.1, 1.7, 1.5], "range_without_RPBE": [1.1, 0.9, 0.8]}}}, "in_rev-vdW-DF2": {"apart": {"cyclo[CCCH2CH2CH(O)CH]*": "O to 2 Ru; C to 1 Ru; C to 3 Ru (×2)", "CCH2CH2CH(O)CHC*": "C to 3 Ru (×2); C to 1 Ru; O to 2 Ru"}, "along_the_path": {"before": {"eV_against_the_top_on_the_structures_mesh": -0.33, "parting_C6–C7_Å": 1.47, "bonded": "O to 2 Ru; C to 1 Ru; C to 3 Ru (×2)"}, "top": {"eV_against_the_top_on_the_structures_mesh": 0.0, "parting_C6–C7_Å": 1.9, "bonded": "O to 2 Ru; C to 1 Ru; C to 2 Ru; C to 3 Ru"}, "after": {"eV_against_the_top_on_the_structures_mesh": -1.19, "parting_C6–C7_Å": 2.79, "bonded": "O to 2 Ru; C to 1 Ru; C to 3 Ru (×2)"}}, "at_the_top": {"bonds_to_the_slab_Å": {"O1–Ru(s)": [2.11, 2.13], "C4–Ru(s)": [2.28], "C6–Ru(s)": [1.91, 2.04], "C7–Ru(s)": [2.05, 2.06, 2.16]}, "own_bonds_Å": {"O1–C2": 1.44, "C2–C4": 1.52, "C4–C6": 1.4, "C6–C7": 1.9, "C7–C8": 1.52, "C2–C11": 1.54, "C8–C11": 1.55}, "bader_charge_e": -1.21, "bader_charges_e": {"O1": -0.98, "C2": 0.48, "C4": -0.09, "C6": -0.42, "C7": -0.45, "C8": 0.05, "C11": 0.04}, "work_function_eV": {"clean": 5.3, "with_it": 4.3}, "d_band_centre_of_the_bonded_atoms_when_clean_eV": -1.46, "largest_move_of_a_slab_atom_Å": 0.16, "wavenumbers_cm-1": "352i 120 162 186 213 274 318 350 394 440 462 494 575 606 727 736 792 845 901 905 983 997 1052 1138 1157 1183 1219 1264 1275 1307 1371 1406 1419 2931 2942 2952 2969 2992 3044", "structure_Å": "O1 0.00 0.00 1.69; C2 0.24 0.90 2.80; H3 -0.65 0.84 3.45; C4 0.45 2.32 2.29; H5 0.13 3.13 2.95; C6 1.53 2.50 1.43; C7 2.77 1.06 1.40; C8 2.83 0.83 2.90; H9 3.59 0.05 3.10; H10 3.20 1.75 3.37; C11 1.49 0.39 3.54; H12 1.42 -0.71 3.57; H13 1.45 0.75 4.58; Ru(s) -1.27 0.37 0.02; Ru(s) 1.36 0.32 0.12; Ru(s) 0.01 2.75 0.09; Ru(s) 2.88 2.78 0.10; Ru(s) 4.18 0.37 0.08"}}, "run_times": ["a search for a fragment's poses with the learned potential PET-MAD (77 atoms): 391 s on 16 vCPUs (AMD EPYC).", "a search for a step's saddles with the learned potential PET-MAD (77 atoms): 449 s on 16 vCPUs (AMD EPYC).", "rev-vdW-DF2 search for a saddle and its ends in our DFT code, with the learned potential PET-MAD choosing the steps (77 atoms): 572 s on 16 vCPUs (AMD EPYC).", "rev-vdW-DF2 relaxation of a slab in our DFT code (64 atoms): 29 s on 16 vCPUs (AMD EPYC).", "rev-vdW-DF2 single point on a slab in our DFT code, with a search for lower electronic states, 3 runs (64 to 77 atoms): 18 to 319 s each on 16 vCPUs (AMD EPYC).", "r²SCAN+rVV10 single point on a slab in our DFT code, with a search for lower electronic states, 2 runs (64 to 77 atoms): 115 to 137 s each on 16 vCPUs (AMD EPYC).", "optB88-vdW single point on a slab in our DFT code, with a search for lower electronic states, 2 runs (64 to 77 atoms): 35 to 57 s each on 16 vCPUs (AMD EPYC).", "RPBE single point on a slab in our DFT code, with a search for lower electronic states, 2 runs (64 to 77 atoms): 31 to 54 s each on 16 vCPUs (AMD EPYC).", "searches for saddles and their ends with a learned potential, and not DFT (77 atoms): 19 s on one shared H100.", "rev-vdW-DF2 force constants of an adsorbate by finite differences in our DFT code, 3 runs (77 atoms): 392 to 457 s each on 16 vCPUs (AMD EPYC, Intel Xeon)."]}